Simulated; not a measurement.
{"formula": "Ba4PtRe2O12", "space_group": "C2/m", "property": "band gap", "method": {"name": "HSE06, without phonons or spin–orbit coupling, but for the values that name the coupling", "program": "dft", "known_error": "We have no test on such crystals, and in our tests on nine compounds of Pd, Pt or Ir without moments, none an oxide, fluoride or chloride, HSE06 missed the measured gap by 0.3 eV on average, either way."}, "notes": ["The change that spin–orbit coupling makes to the gap is from HSE06 made self-consistent with it.", "Coordinates of k are in the reciprocal axes of the conventional cell."], "values": {"band_gap_eV": 1.82, "gap_type": "indirect", "valence_top_at": "zone-boundary point k = (0.5, 0.5, −0.5)", "conduction_bottom_at": "zone-boundary point k = (1, 0, 0)", "least_direct_gap_eV": 2.11, "least_direct_gap_at": "zone-boundary point k = (1, 0, 0)", "band_gap_with_spin_orbit_eV": 1.66, "least_direct_gap_with_spin_orbit_eV": 1.9}, "structure": {"cell": {"a": 10.494, "b": 5.56, "c": 9.811, "beta": 102.49}, "sites": [["Ba", "4i", 0.1431, 0, 0.3984], ["Ba", "4i", 0.2542, 0, 0.8524], ["Pt", "2a", 0, 0, 0], ["Re", "4i", 0.4568, 0, 0.2648], ["O", "4i", 0.31, 0, 0.1254], ["O", "4i", 0.3723, 0, 0.6313], ["O", "8j", 0.0278, 0.2457, 0.1558], ["O", "8j", 0.1021, 0.2636, 0.6369]], "relaxed_in": "r²SCAN", "starting_structure": "a guess, made by putting other elements into another crystal's structure, and relaxing or resizing it with learned potentials"}, "ground_state": {"method": "r²SCAN", "program": "dft", "energy_above_hull_meV_per_atom": 0, "band_gap_eV": 1.0, "band_gap_with_spin_orbit_eV": 0.84, "magnetic_order": "none"}, "run_times": {"this_property": ["HSE06 single point with band energies, 2 runs (19 atoms): 28 s (18 k-points, bands at 3 k-points) and 63 s (64 k-points, bands at 5 k-points) on 16 vCPUs (Intel Xeon).", "HSE06+SOC single point with band energies (19 atoms, 18 k-points, bands at 3 k-points): 2.3 min on 32 vCPUs (Intel Xeon).", "Together these used 97 vCPU-minutes."]}}